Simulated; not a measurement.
{"formula": "C4H4N4O", "space_group": "P2_1/c", "property": "Bader charges", "method": {"name": "r²SCAN+rVV10, with Bader's analysis of the density", "program": "our DFT code", "known_error": "In our tests on over 100 crystals, our DFT code's and VASP's mean charges of an element differed by 0.01 e in the median, and by about 0.3 e at most, in perchlorates, where our DFT code's match a calculation with all the electrons."}, "notes": ["Sites are numbered by element in the order of the structure's list, and are given only where an element's atoms differ by 0.05 e or more.", "A Bader charge is not an oxidation state: in a salt it's usually smaller, and in an alloy it also counts how the atoms share the space.", "Our own script averages the atoms' charges, and gives any maximum of the density on a bond between two like atoms of a non-metal or metalloid to those atoms.", "The remaining notes are on the crystal's structure and ground state.", "In a crystal of molecules, the gap in r²SCAN+rVV10 was typically 35 to 45% narrower than by G₀W₀ in our tests."], "values": {"mean_charges_e": {"C": 0.71, "H": 0.17, "O": -0.54, "N": -0.74}, "charges_of_unlike_sites_e": {"C1": 0.44, "C2": 0.99, "C3": 0.42, "C4": 1.0, "N1": -0.7, "N2": -1.29, "N3": 0.32, "N4": -1.3}, "mean_basin_volumes_Å3": {"C": 8.6, "H": 5.1, "O": 16.3, "N": 15.9}}, "structure": {"cell": {"a": 6.265, "b": 8.694, "c": 10.675, "beta": 106.89}, "sites": [["C", "4e", 0.1175, 0.2111, 0.4065], ["C", "4e", 0.1294, 0.2054, 0.0268], ["C", "4e", 0.2868, 0.7216, 0.7133], ["C", "4e", 0.3336, 0.6935, 0.853], ["H", "4e", 0.1904, 0.2171, 0.8451], ["H", "4e", 0.2161, 0.1057, 0.4299], ["H", "4e", 0.2401, 0.6132, 0.6608], ["H", "4e", 0.4378, 0.7344, 0.1948], ["O", "4e", 0.3301, 0.0128, 0.7594], ["N", "4e", 0.1085, 0.667, 0.1642], ["N", "4e", 0.1416, 0.1364, 0.1208], ["N", "4e", 0.1427, 0.519, 0.1891], ["N", "4e", 0.3731, 0.6678, 0.9634]], "relaxed_in": "r²SCAN+rVV10", "starting_structure": "a measured one from the Crystallography Open Database"}, "ground_state": {"method": "r²SCAN+rVV10", "program": "our DFT code", "energy_above_hull_meV_per_atom": 506, "magnetic_order": "none"}, "notes_on_the_results": {"notes": ["The basins leave out 3% of the cell, where the density is under 0.001 electrons per bohr³.", "The remaining notes are on the crystal's structure and ground state.", "Its volume ends 9% smaller than in the measured structure from which it began. The calculation leaves out thermal and zero-point expansion."]}, "run_times": {"this_property": ["Our DFT code, r²SCAN+rVV10 single point with Bader charges (52 atoms, 72 k-points): 43 s on 16 vCPUs (Intel Xeon)."]}}